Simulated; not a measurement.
{"formula": "Gd2Si2O7", "space_group": "P2_1/c", "property": "effective masses", "method": {"name": "r²SCAN without spin–orbit coupling or phonons, as the bare bands' conductivity masses, averaged over each edge's carriers at 300 K", "program": "The DFT code and BoltzTraP2 26.3.1"}, "notes": ["A carrier's mass is the harmonic mean over directions.", "The distance to the next band is the least at one k-point, among the states within 0.1 eV of the edge.", "A density-of-states mass is that of one band with both spins which would hold as many carriers.", "Spin–orbit coupling on its heavy atoms can change the masses markedly.", "The moments are held in their order, which a real crystal may have lost at 300 K. Another order, even of nearly the same energy, can halve or double a heavy mass.", "Values are capped at 50 mₑ. A heavier mass is only rough, and the interpolation's noise can make it far too light.", "Coordinates of k are in the reciprocal axes of the conventional cell.", "The remaining notes are on the crystal's structure and ground state.", "The measured crystal that matches it was made under high pressure, and may be only metastable at normal pressure.", "A real form can lie above another if it is made at high pressure or temperature. DFT can also misrank two forms, as r²SCAN puts rutile above anatase, and hcp Co above bcc.", "The gap in r²SCAN is typically 20 to 30% too narrow, by our tests.", "r²SCAN can choose the wrong magnetic order, or give one to a crystal that really has none."], "caution": "Some of these results are doubtful; see the notes after them.", "structure": {"cell": {"a": 6.56, "b": 6.658, "c": 12.55, "beta": 107.78}, "sites": [["Gd", "4e", 0.0284, 0.1084, 0.3625], ["Gd", "4e", 0.3481, 0.1781, 0.1545], ["Si", "4e", 0.2099, 0.5767, 0.3893], ["Si", "4e", 0.3966, 0.6739, 0.085], ["O", "4e", 0.0034, 0.7219, 0.3327], ["O", "4e", 0.1619, 0.1079, 0.96], ["O", "4e", 0.2241, 0.0114, 0.5487], ["O", "4e", 0.2898, 0.6686, 0.6503], ["O", "4e", 0.2975, 0.5093, 0.2873], ["O", "4e", 0.3743, 0.0901, 0.341], ["O", "4e", 0.4075, 0.7168, 0.4683]], "relaxed_in": "r²SCAN", "starting_structure": "a measured one from the Crystallography Open Database"}, "values": {"electron_mass_mₑ": "over 50", "electron_masses_by_direction_mₑ": {"along b": "over 50", "at 20° from a": "over 50", "at 20° from the normal to the ab plane": "over 50"}, "electron_density_of_states_mass_mₑ": 42, "effective_density_of_conduction_states_at_300_K_per_cm3": 6.9e+21, "conduction_bottom_at": "zone-boundary point k = (0.5, 0, 0)", "distance_to_the_next_conduction_band_of_its_spin_eV": 0.0, "distance_to_the_conduction_bottom_of_the_other_spin_eV": 0.11, "hole_mass_mₑ": 5.6, "hole_masses_by_direction_mₑ": {"at 20° from a": 3.1, "at 20° from the normal to the ab plane": 7.9, "along b": 11}, "hole_density_of_states_mass_mₑ": 4.1, "effective_density_of_valence_states_at_300_K_per_cm3": 2.1e+20, "valence_top_at": "zone-boundary point k = (0.5, 0, 0)", "distance_to_the_next_valence_band_of_its_spin_eV": 0.0, "distance_to_the_valence_top_of_the_other_spin_eV": 0.02}, "ground_state": {"method": "r²SCAN", "program": "dft", "energy_above_hull_meV_per_atom": 12, "magnetic_order": "ferrimagnetic", "kind_of_order_is_decided_in_this_method": false}, "notes_on_the_results": {"notes": ["Electrons, whose edge lies at the zone-boundary point k = (0.5, 0, 0): 670 mₑ along b, 740 at 20° from a and 1200 at 20° from the normal to the ab plane, with a harmonic mean of 810. Their density-of-states mass, that of one band with both spins which would hold as many carriers as all their valleys do, is 42.3 mₑ. At the edge's own wavevector, the next band of its spin lies 0.01 eV higher. Among the states within 0.1 eV of the edge, that vertical distance falls to zero. The other spin's edge lies about 0.11 eV higher.", "The conduction bottom is probably gadolinium's empty 4f level, as it chiefly was in 161 of the 162 similar crystals with such heavy electrons whose edges we analysed. The electrons' masses then depend strongly on where that level falls, and in one repeat a second code's was nearly three times as heavy.", "A check of the slopes at some points suggests that the interpolation makes the electrons about 8% too heavy.", "The remaining notes are on the crystal's structure and ground state.", "The crystal lies 12 meV per atom above another structure of this formula, a measured one (COD 8103805) in space group P-1.", "The magnetic order is undecided, since the lowest states are too close to rank with confidence. Its opposed Gd moments are equal, as in an antiferromagnet, and it counts as ferrimagnetic only because no symmetry relates their sites."], "on_the_method": {"known_error": "We have no test on magnets or on bands as narrow as its electrons' and holes', whose masses depend strongly on the functional, and whose real carriers often hop as small polarons."}}, "run_times": {"this_property": ["r²SCAN single point with band energies, 9 runs (44 atoms, 72 k-points, spin-polarised): from 95 s (bands at 1 k-point) to 4.3 min (bands at 160 k-points) on 16 vCPUs (AMD EPYC), summing to 29 min.", "BoltzTraP2, band interpolation and Boltzmann transport (44 atoms, 70 bands, 271 irreducible k-points): 13 s on 4 vCPUs (AMD EPYC).", "Together these used 7.7 vCPU-hours."]}}